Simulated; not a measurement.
{"formula": "Sr2Ag2ZrS5", "space_group": "C2/m", "property": "phonon spectrum", "method": {"name": "harmonic phonons by finite displacements in r²SCAN", "program": "The DFT code for the forces and phonopy 4.13 for the interpolation, with our own scripts for the force constants and sums", "known_error": "In our tests of r²SCAN on insulators without moments, the highest optical frequency at Γ, without any longitudinal shift, was typically 1.3% from the measured one (91 crystals) and the entropy at 298 K 1.2% (62), with nine in ten within about 6 and 4%, but one soft polar mode was 30% too low."}, "notes": ["The force constants are from frozen waves at 6 distinct wavevectors, on a superlattice that is at least 7 Å across.", "The LO–TO splitting is from Born charges and ε∞ found by perturbation theory with r²SCAN.", "The optical frequencies at Γ are without the shift of the longitudinal modes.", "On a superlattice under 10 Å across the displacements may be off by 5% or more, since it has few of the long waves on which they rest.", "The sums over the modes are given whether or not the crystal survives to each temperature, and leave out anharmonicity and thermal expansion.", "An instability between the calculated wavevectors could be missed, as could a weak one to a uniform strain.", "The Debye temperature is that of a Debye spectrum with the same mean frequency, and can lie far from the usual one, which rests on the sound waves.", "The dispersion's lines are in the reciprocal axes of the conventional cell, and run from Γ up to the wave that doubles the primitive cell. A point with * is interpolated, which is least sure for the lowest branches, and can make a real mode imaginary. At ζ = 0 the longitudinal modes have their shift for that direction. On a superlattice under 10 Å across, a low mode with * can be off by half or more, as one was in our test of HfVGe.", "Wavevectors q are in the reciprocal axes of the conventional cell.", "The remaining notes are on the crystal's structure and ground state.", "r²SCAN puts Cu's and Ag's filled d levels too high, so such a compound's gap is typically 0.6 to 1.1 eV too narrow, and can close."], "structure": {"cell": {"a": 13.024, "b": 3.895, "c": 10.285, "beta": 120.18}, "sites": [["Ag", "4i", 0.3496, 0, 0.5842], ["Sr", "4i", 0.1546, 0, 0.7418], ["Zr", "2a", 0, 0, 0], ["S", "2d", 0, 0.5, 0.5], ["S", "4i", 0.1716, 0, 0.2697], ["S", "4i", 0.3933, 0, 0.0571]], "relaxed_in": "r²SCAN", "starting_structure": "a calculated one, made by putting other elements into a structure from the Materials Project or the Crystallography Open Database and relaxing it with the learned potential PET-OMat"}, "values": {"has_imaginary_modes": false, "highest_frequency_cm-1": 350, "optical_frequencies_at_gamma_cm-1": [18, 35, 54, 56, 65, 78, 89, 101, 116, 118, 129, 133, 142, 156, 175, 183, 191, 211, 219, 220, 222, 229, 253, 268, 285, 298, 335], "highest_longitudinal_frequency_at_gamma_cm-1": 345, "frequencies_at_zone_boundary_cm-1": {"q = (1/2, 1/2, 1/2)": [14, 34, 52, 57, 67, 72, 82, 93, 99, 99, 103, 116, 143, 155, 162, 166, 173, 186, 197, 212, 217, 229, 230, 250, 250, 263, 274, 276, 299, 326], "q = (1, 0, 1/2)": [24, 32, 40, 44, 55, 57, 65, 68, 75, 82, 100, 100, 105, 136, 145, 146, 156, 168, 195, 205, 207, 213, 222, 226, 240, 266, 271, 297, 308, 334], "q = (1/2, 1/2, 0)": [24, 28, 52, 58, 67, 74, 86, 88, 96, 100, 103, 125, 136, 157, 165, 170, 173, 184, 192, 211, 219, 229, 232, 247, 260, 266, 276, 277, 290, 327], "q = (1, 0, 0)": [27, 30, 42, 44, 44, 56, 63, 68, 75, 83, 98, 122, 122, 127, 134, 149, 155, 171, 183, 199, 211, 222, 224, 224, 232, 264, 268, 298, 326, 335], "q = (0, 0, 1/2)": [29, 32, 38, 48, 50, 50, 64, 64, 82, 88, 89, 103, 113, 128, 139, 150, 151, 174, 197, 206, 211, 212, 221, 228, 238, 256, 278, 295, 331, 350]}, "dispersion_cm-1": {"(ζ, 0, 0)": {"ζ = 0": [0, 0, 0, 32, 35, 54, 56, 65, 78, 89, 101, 118, 119, 133, 142, 142, 156, 175, 190, 211, 214, 220, 220, 222, 229, 266, 285, 297, 323, 335], "ζ = 1/2*": [25, 30, 37, 39, 49, 62, 65, 67, 72, 76, 98, 103, 125, 130, 139, 148, 158, 171, 196, 201, 211, 219, 221, 227, 228, 263, 282, 295, 324, 336], "ζ = 1": [27, 30, 42, 44, 44, 56, 63, 68, 75, 83, 98, 122, 122, 127, 134, 149, 155, 171, 183, 199, 211, 222, 224, 224, 232, 264, 268, 298, 326, 335]}, "(0, ζ, 0)": {"ζ = 0": [0, 0, 0, 18, 48, 56, 65, 70, 78, 89, 101, 116, 118, 129, 133, 156, 166, 183, 191, 211, 219, 220, 222, 229, 253, 268, 285, 291, 298, 335], "ζ = 1/2*": [19, 31, 51, 57, 67, 74, 83, 92, 97, 98, 103, 120, 148, 148, 165, 166, 170, 190, 197, 209, 218, 223, 240, 242, 255, 265, 273, 277, 300, 327], "ζ = 1": [27, 30, 42, 44, 44, 56, 63, 68, 75, 83, 98, 122, 122, 127, 134, 149, 155, 171, 183, 199, 211, 222, 224, 224, 232, 264, 268, 298, 326, 335]}, "(0, 0, ζ)": {"ζ = 0": [0, 0, 0, 34, 35, 54, 56, 65, 78, 89, 101, 118, 121, 129, 133, 142, 156, 175, 186, 205, 211, 220, 222, 229, 233, 258, 285, 291, 335, 345], "ζ = 1/4*": [22, 23, 33, 36, 48, 51, 60, 64, 68, 95, 96, 111, 117, 128, 136, 146, 153, 175, 191, 205, 211, 217, 221, 228, 235, 257, 281, 294, 333, 348], "ζ = 1/2": [29, 32, 38, 48, 50, 50, 64, 64, 82, 88, 89, 103, 113, 128, 139, 150, 151, 174, 197, 206, 211, 212, 221, 228, 238, 256, 278, 295, 331, 350]}}, "density_of_states": {"bin_width_cm-1": 20, "percent_of_modes": [1, 6, 8, 8, 9, 7, 7, 5, 7, 6, 6, 9, 5, 6, 4, 1, 4, 0]}, "mean_frequency_cm-1": 159, "mean_frequency_by_element_cm-1": {"Ag": 69, "Sr": 110, "Zr": 140, "S": 219}, "debye_temperature_of_the_mean_frequency_K": 306, "widest_gap_cm-1": 0, "zero_point_energy_meV_per_atom": 29.6, "vibrational_free_energy_meV_per_atom": {"50 K": 28, "100 K": 23, "200 K": 0, "298 K": -33, "600 K": -179, "1000 K": -431}, "vibrational_entropy_J_per_K_mol_atoms": {"50 K": 6.1, "100 K": 14.7, "200 K": 28.1, "298 K": 37.2, "600 K": 54.1, "1000 K": 66.7}, "isochoric_heat_capacity_J_per_K_mol_atoms": {"50 K": 8.8, "100 K": 16.2, "200 K": 21.9, "298 K": 23.5, "600 K": 24.6, "1000 K": 24.8}, "isochoric_specific_heat_at_298_K_J_per_g_K": 0.365, "mean_on_site_force_constant_N_per_m": {"Ag": 47, "Sr": 72, "Zr": 134, "S": 99}, "rms_displacement_along_one_axis_at_298_K_Å": {"Ag": 0.203, "Sr": 0.106, "Zr": 0.108, "S": 0.106}, "rms_displacement_along_one_axis_at_0_K_Å": {"Ag": 0.058, "Sr": 0.045, "Zr": 0.043, "S": 0.054}, "rms_displacement_by_axis_at_298_K_Å": {"Ag": {"a": 0.176, "b": 0.207, "c": 0.157}, "Sr": {"a": 0.119, "b": 0.091, "c": 0.106}, "Zr": {"a": 0.112, "b": 0.115, "c": 0.096}, "S": {"a": 0.115, "b": 0.098, "c": 0.114}}}, "ground_state": {"method": "r²SCAN", "program": "dft", "energy_above_hull_meV_per_atom": 13, "magnetic_order": "none"}, "notes_on_the_results": {"notes": ["The zone's boundary is listed only where a wave doubles the cell. The softest mode there has 88% of its kinetic energy on Ag. Ag moves furthest.", "The spectrum has no gap wider than 6 cm⁻¹."]}, "run_times": {"this_property": ["r²SCAN single point, 90 runs: from 10 s (10 atoms, 256 k-points) to 42 s (20 atoms, 128 k-points) on 16 vCPUs (AMD EPYC), summing to 42 min.", "r²SCAN DFPT permittivity and Born charges with their ground state (10 atoms, 108 k-points, further k-points of its own for the field's response): 63 s on 16 vCPUs (AMD EPYC).", "phonopy, phonon spectrum and thermal properties from given force constants (10 atoms): 3 s on 4 vCPUs (Intel Xeon).", "phonopy, phonon density of states from given force constants (10 atoms): 3 s on 4 vCPUs (Intel Xeon).", "phonopy, phonon dispersion from given force constants (10 atoms): 2 s on 4 vCPUs (Intel Xeon).", "Together these used 12 vCPU-hours."]}}